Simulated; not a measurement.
{"formula": "Gd3BiO4Br4", "space_group": "Amm2", "property": "relaxed structure and formation energy", "method": {"name": "r²SCAN+rVV10", "program": "our DFT code", "known_error": "On layered crystals in our tests, it missed measured formation enthalpies by 0.08 eV per atom and volumes by 1.9% on average. Its competing phases and elements may have used any of our builds. Put on one zero, their energies agreed within 0.13 meV per atom in nine of ten, but about one magnetic run in fifty ended in another state."}, "notes": ["A learned potential took the relaxation's first steps, and DFT finished it. No distortion of lower symmetry was looked for, except any that an order of spins or orbitals brings, so the crystal may be unstable against one.", "The values with spin–orbit coupling rest on a further run, with no atom moved and the spins started along c. All the others leave it out. In our tests on four compounds of Pb, formation energies lay 0.12 eV per atom below measured enthalpies on average without the coupling, and 0.03 below with it.", "The hull is built from a list of measured and predicted phases of these elements, in the same method. Most of those were relaxed by a learned potential and then loosely by DFT, which in a few left the potential's cell as it was.", "Without spin–orbit coupling, which lowers free atoms of Tl, Pb, Bi and Po, the cohesive energy is too high.", "A label such as Gd1 counts that element's sites, in the structure's order.", "Our list of phases has no other structure of this formula, so none was compared.", "Its gap is called direct or indirect in the zone of the magnetic cell, which is twice as large as the crystal's primitive cell and folds its bands.", "Without spin–orbit coupling, a wide gap in r²SCAN+rVV10 of an oxide of Bi is typically within about 10% of the measured edge of absorption.", "With spin–orbit coupling a gap in r²SCAN+rVV10 is usually too narrow, so it needn't be nearer the real one than the gap without.", "r²SCAN+rVV10 can choose the wrong magnetic order, or give one to a crystal that really has none."], "caution": "Some of these results are doubtful; see the notes after them.", "values": {"formation_energy_eV_per_atom": -2.74, "energy_above_hull_meV_per_atom": 0, "cohesive_energy_eV_per_atom": 5.47, "band_gap_eV": 3.94, "gap_is_direct": true, "least_direct_gap_eV": 3.94, "density_g_per_cm3": 7.2, "volume_Å3_per_atom": 20.46, "magnetic_order": "antiferromagnetic", "kind_of_order_is_decided_in_this_method": false, "net_moment_μB_per_formula_unit": 0.0, "formation_energy_with_spin_orbit_eV_per_atom": -2.7, "band_gap_with_spin_orbit_eV": 3.43, "dimensions_of_bonding": 2, "is_polar": true, "nearest_neighbours_Å": {"Gd–O": 2.25, "Bi–O": 2.26, "Gd–Br": 3.1}, "neighbours": {"Gd1": "4 O (2 at 2.29 and 2 at 2.31 Å) and 4 Br at 3.10 Å [GdO₄Br₄ square antiprism; 1 more Br at 3.95 Å]", "Gd2": "4 O (1 at 2.25, 2 at 2.27 and 1 at 2.30 Å) and 4 Br (2 at 3.15 and 2 at 3.16 Å) [1 more Br at 3.97 Å]", "Bi": "4 O (2 at 2.26 and 2 at 2.27 Å) and 4 Br at 3.27 Å [1 more Br at 3.89 Å]", "O1": "4 Gd (2 at 2.25 and 2 at 2.29 Å)", "O2": "2 Bi at 2.27 Å and 2 Gd at 2.30 Å", "O3": "1 Bi at 2.26 Å and 3 Gd (2 at 2.27 and 1 at 2.31 Å)", "Br1 and Br2": "4 Gd at 3.15 to 3.16 Å", "Br3": "2 Gd at 3.10 Å and 2 Bi at 3.27 Å"}, "shortest_distances_of_other_pairs_Å": {"Gd–Gd": 3.62, "Gd–Bi": 3.64, "Bi–Bi": 3.88}, "lowest_mixture_of_other_formulas": [{"formula": "GdOBr", "space_group": "P4/nmm", "share_of_atoms": 0.75, "formation_energy_eV_per_atom": -3.216, "structure_is_from": "the Materials Project"}, {"formula": "BiOBr", "space_group": "P4/nmm", "share_of_atoms": 0.25, "formation_energy_eV_per_atom": -1.293, "structure_is_from": "the Materials Project"}], "energy_above_that_mixture_meV_per_atom": -5}, "structure": {"cell": {"a": 3.884, "b": 7.8, "c": 16.206}, "sites": [["Gd", "2a", 0, 0, 0], ["Gd", "4e", 0.5, 0.248, 0.1463], ["Bi", "2a", 0, 0, 0.5003], ["O", "2b", 0.5, 0, 0.0752], ["O", "2b", 0.5, 0, 0.5728], ["O", "4d", 0, 0.2465, 0.5734], ["Br", "2a", 0, 0, 0.2436], ["Br", "2a", 0, 0, 0.7402], ["Br", "4e", 0.5, 0.2321, 0.9011]], "relaxed_in": "r²SCAN+rVV10", "before_relaxation": {"source": "a calculated one, made by putting other elements into a structure from the Materials Project or the Crystallography Open Database and relaxing it with the learned potential PET-OMat", "space_group": "Amm2", "cell": {"a": 3.904, "b": 7.852, "c": 18.763}, "sites": [["Gd", "2a", 0, 0, 0], ["Gd", "4e", 0.5, 0.2478, 0.1273], ["Bi", "2a", 0, 0, 0.4995], ["O", "2b", 0.5, 0, 0.0661], ["O", "2b", 0.5, 0, 0.5644], ["O", "4d", 0, 0.248, 0.5646], ["Br", "2a", 0, 0, 0.2162], ["Br", "2a", 0, 0, 0.7148], ["Br", "4e", 0.5, 0.2325, 0.9119]]}}, "repeats": [{"of": "relaxation and ground state", "report": ["VASP relaxed Gd₃BiO₄Br₄ again in r²SCAN+rVV10, from our DFT code's structure but with its own starting spins, with VASP's own PAW files and energies of the elements. Our DFT code's values are in brackets.", "It has space group Amm2, with a = 3.885 Å (3.884 Å), b = 7.804 Å (7.800 Å), c = 16.234 Å (16.206 Å), and no atom shifted by more than 0.003 Å within the cell.", "Formation energy: −2.745 eV per atom (−2.740).", "Volume: 20.51 Å³ per atom (20.46).", "Gap: 3.72 eV (3.94).", "Net moment: 7.00 μB per formula unit (0.00).", "Largest site moment: 6.86 μB (6.86).", "Magnetism: undecided, since the lowest states are too close to rank with confidence. One has opposed spins and no net moment, and the results here are for another, which is ferrimagnetic, with a net moment of 7.00 μB per formula unit (μ₀M = 0.331 T). Spins are opposed in all of the Gd1–Gd2 pairs at 3.62 Å and in none of the Gd2–Gd2 pairs at 3.87 Å. The moments within atomic spheres, whose radii are about 0.4 of each atom's shortest bond and so grow with it, are Gd1 −6.86, Gd2 6.85 μB.", "No state is clearly lower than this one, of those found from 12 collinear starts. On the structure relaxed from parallel spins, rougher runs with fewer k-points give the states these energies in meV per Gd, by the share of pairs that are opposed: all of Gd1–Gd2 at 3.63 Å, none of Gd2–Gd2 at 3.87 Å, none at 3.93 Å and none of Gd1–Gd2 at 6.38 Å, −3.5; all of Gd1–Gd2 at 3.63 Å, none of Gd2–Gd2 at 3.87 Å, all at 3.93 Å and half of Gd1–Gd2 at 6.38 Å, −3.2; half of Gd1–Gd2 at 3.63 Å, all of Gd2–Gd2 at 3.87 Å, all at 3.93 Å and half of Gd1–Gd2 at 6.38 Å, −2.8; this order (all of Gd1–Gd2 at 3.63 Å, none of Gd2–Gd2 at 3.87 Å, none at 3.93 Å and all of Gd1–Gd2 at 6.38 Å), −2.6; parallel, 0. With each relaxed and with the full k-points, this state lies 2.6 meV per Gd below parallel spins. The gap depends on the order: in r²SCAN+rVV10 and on the same k-points, the other state, with opposed spins and no net moment, has a gap that is 0.08 eV wider. The list leaves out further states, from −2.6 up."], "run_times": {"this_calculation": ["The learned potential PET-OMat, finite-difference Hessian to precondition DFT's relaxation, 6 runs: from 7 s (12 atoms) to 13 s (24 atoms) on 4 vCPUs (AMD EPYC), summing to 60 s."]}}], "notes_on_the_results": {"notes": ["The crystal's relaxation moved far from the starting structure.", "Through its 4 O and 4 Br, Gd1 shares faces with 2 Gd and 2 Bi, edges with 4 Gd, and corners with 4 Bi. Through its 4 O and 4 Br, Gd2 shares faces with 4 Gd, edges with 2 Gd and 2 Bi, and corners with 4 Gd. Through its 4 O and 4 Br, Bi shares faces with 2 Gd and 2 Bi, edges with 4 Gd, and corners with 4 Gd.", "The strongest bonds, judged by their lengths, form layers, and the shortest contact between those is Br–Br at 3.72 Å.", "The formation energy is relative to ferromagnetic hcp Gd, rhombohedral Bi, O₂ molecules and solid Br₂.", "The magnetic order is undecided, since the lowest states are too close to rank with confidence.", "The gap depends on the order: in r²SCAN+rVV10 and on the same k-points, another state, with a net moment of 7.0 μB per formula unit, has a gap that is 0.08 eV narrower."]}, "run_times": {"relaxation_and_ground_state": ["Our DFT code, r²SCAN+rVV10 single point, 11 runs (spin-polarised): from 17 s (12 atoms, 40 k-points) to 41 s (12 atoms, 64 k-points, light settings) on 4 vCPUs, summing to 4.9 min.", "Our DFT code, r²SCAN+rVV10 single point, 10 runs (spin-polarised, light settings): from 7 s (24 atoms, 18 k-points) to 37 s (24 atoms, 32 k-points) on 16 vCPUs, summing to 2.7 min.", "Our DFT code, r²SCAN+rVV10 relaxation, 6 runs (spin-polarised): from 10 s (12 atoms, 32 k-points, 2 steps) to 46 s (24 atoms, 120 k-points, 4 steps) on 16 vCPUs, summing to 3.1 min.", "Our DFT code, r²SCAN+rVV10 single point with band energies, 3 runs (24 atoms, spin-polarised): from 15 s (16 k-points, bands at 10 k-points) to 2.0 min (120 k-points, bands at 68 k-points) on 16 vCPUs, summing to 3.3 min.", "Our DFT code, r²SCAN+rVV10+SOC single point with band energies, 2 runs (24 atoms, 16 k-points): 56 s (with a search for the band edges over many further k-points) and 67 s (bands at 10 k-points) on 16 vCPUs (Intel Xeon).", "Together these used 3.3 vCPU-hours."]}}